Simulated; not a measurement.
{"step": "Ti(CH3NCH2)* → Ti* + CH3NCH2*", "face": "C49-TiSi₂(021)", "about": "Part of a network of reactions for the thermal atomic layer deposition of TiSi2 on itself. The slab was cut from the crystal at rev-vdW-DF2's lattice (a = 3.537, b = 13.585, c = 3.572 Å), and is 8.6 Å thick, with its lowest 56% of atoms held and Si outermost. In rev-vdW-DF2 it had the lowest surface energy, by only 0.1%, of 34 endings of 9 low-index faces that aren't polar, each in its smallest cell, at chemical potentials midway between those of the film's equilibria with its two neighbouring solids. In rev-vdW-DF2's tests of this slab with Cl, CO and an adatom, a finer k-mesh than the energies' moved an energy of adsorption by up to 0.010 eV (0.7%), a wider cell (where the site was the same) by 0.01 eV (0.8%), and more held layers by 0.04 eV (3.3%), where the percentages are of those energies' mean size. By rev-vdW-DF2's static energies this ending would take up more Si even at the film's Si-poor limit, so a lone fragment here binds to a face that would probably be partly covered. The solid TiSi2 of a cycle's reactions is the usual form, against which this one's static energy is -0.015 eV an atom in rev-vdW-DF2. The film is taken to be this form of the crystal, though it may grow in another, or be amorphous.", "method": "Plane-wave PAW DFT in our DFT code. rev-vdW-DF2 made the structures and vibrations, from starts that learned potentials proposed, and r²SCAN+rVV10, optB88-vdW and RPBE are single points on those structures. optB88-vdW is close kin to rev-vdW-DF2, so their agreement shows little, and RPBE has no dispersion, so it binds large fragments too weakly. A star marks what is adsorbed. Each fragment is alone in its cell on a clean face, where a film that grows is crowded and rough. Energies are electronic, with no zero-point energy unless they say so. The slab is Ti30Si60, with its lowest 50 atoms held, in a cell of 1.36 nm² by 25 Å, with a dipole correction. Its k-mesh is 2×2 shifted for structures and 3×3 for energies, which are extrapolated from a Gaussian smearing of 0.2 eV. Each energy had a search for lower electronic states. rev-vdW-DF2's also tested for a magnet, and the other methods have spin only where it found one. Wavenumbers are with the slab held still, so by the reduced mass the stretch of a bond to one of its atoms is too low, by up to about half where that atom is much the lighter. Reactants and products are each at their lowest found, and apart, from runs that aren't among those timed here. Atoms count as bonded within 1.22 times the sum of their covalent radii plus 0.1 Å, and hollows of different stacking aren't told apart.", "search": "The learned potential PET-MAD began 18 scans and 40 guesses with the bonds half made, and refined the lowest, which it also tried at 24 other places. Another learned potential climbed from 32 copies of the lowest tops. DFT tried 2 of the lowest paths, and a lower one may exist. Moves between sites and conformers are taken to be faster than the step. One calculator jumped between all these structures, which is the likely cause of any warning on its trajectory's energy.", "known_errors": ["Against 15 barriers of small molecules on Ru, Rh, Ir and NiAl, derived from measurements (three are those of functionals that match molecular beams, one of them RPBE), the mean absolute error was 0.41 eV (46% of the mean size) in rev-vdW-DF2, 0.50 (55%) in r²SCAN+rVV10, 0.35 (39%) in optB88-vdW and 0.16 (18%) in RPBE. On average rev-vdW-DF2 put the 7 from the gas 0.56 eV (77%) too low, the 5 splittings on the surface 0.29 eV (31%) too low and the 3 recombinations 0.28 eV (22%) too high. In rev-vdW-DF2, 29 differences between them of over 0.2 eV (0.87 on average) were 58% off, and 86% had the right sign. So rev-vdW-DF2 missed our pass mark (0.2 eV and 25%, with differences under 50% off and 85% right in sign). RPBE met it. Trends between faces are barely tested. No measured case had a halogen, a precursor or a large ligand, or was on Mo or a silicide.", "In all 26 whole reactions that were checked against tabulated enthalpies (of metal halides, carbonyls and RuO₄), all four methods put the way from the gaseous precursor to the film too far uphill, by a mean 1.6 to 1.9 eV a molecule (47% to 57% of the mean size). Their spread doesn't show this error, and how it's shared among the steps is unknown.", "A random 162 steps were searched again on PET-MAD alone, about three times as hard and from another seed. In rev-vdW-DF2 its top was over 0.1 eV lower (about 14% of a typical barrier) in 24, and that much higher in 11. Only 10 of the lower ones were converged saddles that lead to the products, and those were at most 0.5 eV lower.", "As a test of the program alone, VASP made r²SCAN+rVV10 single points on the same structures for 1099 steps of smaller fragments without spin. Its barriers differed from our DFT code's by a mean 0.004 eV (0.6% of their mean size), and by at most 0.03."], "outcome": "The top is a saddle that was converged on DFT's forces, with a negative curvature along its mode. DFT relaxations from its two sides gave the structures before and after it. Those could stop at 0.05 eV/Å, so either may be a shelf and no true minimum.", "top_above_the_reactants_eV": {"rev-vdW-DF2": 1.19, "r²SCAN+rVV10": 1.26, "optB88-vdW": 1.19, "RPBE": 1.58, "range": "0.39 eV, 30% of their mean size (0.07 eV without RPBE)"}, "reaction_energy_eV": {"rev-vdW-DF2": 0.4, "r²SCAN+rVV10": 0.37, "optB88-vdW": 0.44, "RPBE": 0.78, "range": "0.41 eV, 82% of their mean size (0.07 eV without RPBE)", "signs": "agree"}, "rates": {"about": "By transition-state theory, at kT/h over the highest in free energy of the top and the two sides, with no tunnelling, diffusion or count of equivalent paths. Where two fragments meet, a constant is per site, and is to be multiplied by both coverages. The adsorbate's atoms vibrate harmonically on a rigid slab, with imaginary modes and those under 50 cm⁻¹ raised to that, which understates the entropy of what is loosely bound.", "°C": [200, 300, 400], "forward": {"rev-vdW-DF2_zero_point_change_to_the_top_eV": -0.01, "rev-vdW-DF2_prefactor_over_the_top_at_300_°C_per_s": "1.3e+12", "log10_rate_constant_per_s": {"rev-vdW-DF2": [-0.5, 1.7, 3.2], "r²SCAN+rVV10": [-1.2, 1.1, 2.7], "optB88-vdW": [-0.5, 1.7, 3.2], "RPBE": [-4.7, -1.7, 0.3], "range": [4.2, 3.4, 2.9], "range_without_RPBE": [0.7, 0.6, 0.5]}}, "backward": {"rev-vdW-DF2_zero_point_change_to_the_top_eV": -0.03, "rev-vdW-DF2_prefactor_over_the_top_at_300_°C_per_s": "8.8e+12", "log10_rate_constant_per_s": {"rev-vdW-DF2": [4.8, 6.2, 7.2], "r²SCAN+rVV10": [3.8, 5.4, 6.5], "optB88-vdW": [5.2, 6.6, 7.6], "RPBE": [4.7, 6.2, 7.2], "range": [1.4, 1.2, 1.1], "range_without_RPBE": [1.4, 1.2, 1.1]}}}, "in_rev-vdW-DF2": {"apart": {"Ti(CH3NCH2)*": "Ti to 4 Si and 2 Ti; C to 1 Si", "Ti*": "Ti to 4 Si and 2 Ti", "CH3NCH2*": "C to 1 Si; N to 1 Si and 1 Ti"}, "along_the_path": {"before": {"eV_against_the_top_on_the_structures_mesh": -0.49, "parting_Ti1–N5_Å": 1.96, "bonded": "Ti to 4 Si and 2 Ti; C to 1 Si"}, "top": {"eV_against_the_top_on_the_structures_mesh": 0.0, "parting_Ti1–N5_Å": 2.53, "bonded": "Ti to 4 Si and 2 Ti; C to 1 Si; N to 1 Ti"}, "after": {"eV_against_the_top_on_the_structures_mesh": -0.44, "parting_Ti1–N5_Å": 3.8, "bonded": "Ti to 4 Si and 2 Ti; C to 1 Si; N to 2 Ti"}}, "at_the_top": {"bonds_to_the_slab_Å": {"Ti1–Si(s)": [2.5, 2.63, 2.63, 2.78], "Ti1–Ti(s)": [2.5, 2.92], "C2–Si(s)": [1.95], "N5–Ti(s)": [2.12]}, "own_bonds_Å": {"C2–H3": 1.11, "C2–H4": 1.1, "Ti1–N5": 2.53, "C2–N5": 1.49, "N5–C6": 1.48, "C6–H7": 1.11, "C6–H8": 1.1, "C6–H9": 1.1}, "bader_charge_e": -0.08, "bader_charges_e": {"Ti1": 1.04, "C2": -0.33, "H3": 0.02, "H4": 0.02, "N5": -1.12, "C6": 0.3, "H7": -0.01, "H8": 0.0, "H9": 0.0}, "work_function_eV": {"clean": 4.95, "with_it": 4.22}, "d_band_centre_of_the_bonded_atoms_when_clean_eV": 1.01, "largest_move_of_a_slab_atom_Å": 0.84, "wavenumbers_cm-1": "99i 100 138 172 188 213 236 284 305 437 596 720 852 999 1075 1100 1140 1202 1379 1402 1411 1434 2858 2880 2914 2952 2981", "structure_Å": "Ti1 0.00 0.00 0.61; C2 -0.28 3.51 1.60; H3 0.75 3.30 1.94; H4 -0.84 3.94 2.44; N5 -0.96 2.30 1.08; C6 -2.10 2.04 1.98; H7 -1.74 1.79 3.00; H8 -2.76 2.92 2.07; H9 -2.71 1.20 1.62; Si(s) -0.28 -0.72 -1.90; Ti(s) 2.30 -0.54 -1.10; Ti(s) -0.50 1.89 -0.95; Si(s) 0.55 -2.43 -0.23; Si(s) -2.29 -0.25 -0.36; Si(s) 2.02 1.82 0.01; Si(s) -0.10 4.79 0.14"}}, "notes_on_the_results": {"doubts": ["The top moves an atom of the slab by 0.84 Å, so it doesn't simply lie on the face as that was cut."]}, "run_times": ["a search for a fragment's poses with the learned potential PET-MAD (99 atoms): 651 s on 16 vCPUs (Intel Xeon).", "a search for a step's saddles with the learned potential PET-MAD (99 atoms): 1,691 s on 16 vCPUs (AMD EPYC).", "rev-vdW-DF2 search for a saddle and its ends in our DFT code, with the learned potential PET-MAD choosing the steps (99 atoms): 2,162 s on 16 vCPUs (AMD EPYC).", "rev-vdW-DF2 relaxation of a slab in our DFT code (90 atoms): 52 s on 16 vCPUs (Intel Xeon).", "rev-vdW-DF2 single point on a slab in our DFT code, with a search for lower electronic states, 3 runs (90 to 99 atoms): 31 to 1,078 s each on 16 vCPUs (AMD EPYC, Intel Xeon).", "r²SCAN+rVV10 single point on a slab in our DFT code, with a search for lower electronic states, 2 runs (90 to 99 atoms): 119 to 141 s each on 16 vCPUs (AMD EPYC).", "optB88-vdW single point on a slab in our DFT code, with a search for lower electronic states, 2 runs (90 to 99 atoms): 33 to 47 s each on 16 vCPUs (AMD EPYC).", "RPBE single point on a slab in our DFT code, with a search for lower electronic states, 2 runs (90 to 99 atoms): 44 to 65 s each on 16 vCPUs (AMD EPYC).", "searches for saddles and their ends with a learned potential, and not DFT (99 atoms): 27 s on one shared H100.", "rev-vdW-DF2 force constants of an adsorbate by finite differences in our DFT code, 2 runs (99 atoms): 764 to 1,090 s each on 16 vCPUs (AMD EPYC)."]}